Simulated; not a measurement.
{"fragment": "Rh(CH2CHCCH2)", "formula": "RhC4H5", "face": "Rh(111)", "about": "Part of a network of reactions for the thermal atomic layer deposition of Rh on itself. The slab was cut from the crystal at rev-vdW-DF2's lattice (a = 3.811 Å), and is 6.6 Å thick, with its lowest 50% of atoms held. In rev-vdW-DF2's tests of this slab with Cl, CO and an adatom, a finer k-mesh than the energies' moved an energy of adsorption by up to 0.01 eV (0.6%), a wider cell (where the site was the same) by 0.04 eV (2.1%), and more held layers by 0.06 eV (3.0%), where the percentages are of those energies' mean size. The clean slab has no moment in rev-vdW-DF2, but r²SCAN+rVV10 has a magnetic state that is 3 meV an atom lower, which isn't used.", "method": "Plane-wave PAW DFT. rev-vdW-DF2 made the structures and vibrations, from starts that learned potentials proposed, and r²SCAN+rVV10, optB88-vdW and RPBE are single points on those structures. optB88-vdW is close kin to rev-vdW-DF2, so their agreement shows little, and RPBE has no dispersion, so it binds large fragments too weakly. A star marks what is adsorbed. Each fragment is alone in its cell on a clean face, where a film that grows is crowded and rough. Energies are electronic, with no zero-point energy unless they say so. The slab is Rh64, with its lowest 32 atoms held, in a cell of 1.01 nm² by 25 Å, with a dipole correction. Its k-mesh is 2×2 shifted for structures and 3×3 shifted for energies, which are extrapolated from a Gaussian smearing of 0.2 eV. Each energy had a search for lower electronic states. rev-vdW-DF2's also tested for a magnet, and the other methods have spin only where it found one. Free molecules and solids were relaxed in rev-vdW-DF2 too, in cells and meshes of their own, and each method has one cutoff for them and the slab. Atoms count as bonded within 1.22 times the sum of their covalent radii plus 0.1 Å, and hollows of different stacking aren't told apart. Wavenumbers are with the slab held still, so by the reduced mass the stretch of a bond to one of its atoms is too low, by up to about half where that atom is much the lighter.", "search": "The learned potential PET-MAD relaxed 112 starts, which were made by docking it at random sites. It then tried 96 changes to the lowest. Another learned potential relaxed 144 more starts. DFT relaxed 5 of the proposed structures.", "known_errors": ["Against 9 binding energies of H, O and small molecules on Ru, Rh and Ir, derived from measurements, the mean absolute error was 0.33 eV (29% of the mean size) in rev-vdW-DF2, 0.49 (43%) in r²SCAN+rVV10, 0.33 (29%) in optB88-vdW and 0.29 (25%) in RPBE. In rev-vdW-DF2, all of them were too strong. RPBE's error is mostly that of NH₃ and two alkanes, which it binds too weakly or not at all. In rev-vdW-DF2, 7 differences between them of over 0.2 eV (0.61 on average) were 25% off, and 100% had the right sign. So rev-vdW-DF2 missed our pass mark (0.2 eV and 25%, with differences under 50% off and 85% right in sign). Trends between faces are barely tested. No measured case had a halogen, a precursor or a large ligand, or was on Mo or a compound.", "In all 26 whole reactions that were checked against tabulated enthalpies (of metal halides, carbonyls and RuO₄), all four methods put the way from the gaseous precursor to the film too far uphill, by a mean 1.6 to 1.9 eV a molecule (47% to 57% of the mean size). Their spread doesn't show this error, and how it's shared among the steps is unknown.", "A random 75 early fragments were searched again, about three times as hard and from another seed. In rev-vdW-DF2 that found a state over 0.1 eV lower (3% of a mean formation energy) in 6 of them, by at most 0.8 eV. The larger ones among them had had about 50 to 65 starts on PET-MAD, where later ones have 112."], "formation_energy_eV": {"reaction": "Rh(solid) + 4 CH4(g) → Rh(CH2CHCCH2)* + 5.5 H2(g)", "rev-vdW-DF2": 4.25, "r²SCAN+rVV10": 4.56, "optB88-vdW": 4.25, "RPBE": 5.77, "range": "1.52 eV, 32% of their mean size (0.31 eV without RPBE)", "signs": "agree"}, "in_rev-vdW-DF2": {"bonded": "Rh to 3 Rh; C to 1 Rh (×3); C to 2 Rh", "bonds_to_the_slab_Å": {"Rh1–Rh(s)": [2.55, 2.55, 2.59], "C2–Rh(s)": [2.12], "C5–Rh(s)": [2.19, 2.52], "C6–Rh(s)": [2.2], "C8–Rh(s)": [2.12]}, "own_bonds_Å": {"Rh1–C5": 2.04, "C2–C5": 1.46, "C5–C6": 1.47, "C6–C8": 1.47}, "bader_charge_e": -0.22, "bader_charges_e": {"Rh1": 0.12, "C2": -0.12, "C5": -0.2, "C6": -0.09, "C8": -0.1}, "work_function_eV": {"clean": 5.43, "with_it": 4.58}, "d_band_centre_of_the_bonded_atoms_when_clean_eV": -1.77, "largest_move_of_a_slab_atom_Å": 0.12, "wavenumbers_cm-1": "81 98 123 154 185 233 316 363 387 445 479 501 659 661 746 857 897 950 1001 1079 1115 1152 1304 1389 1394 2917 2938 2944 3011 3034", "poses_and_their_eV_above_it_on_the_structures_mesh": [["Rh to 3 Rh; C to 1 Rh (×3); C to 2 Rh", 0.0], ["Rh to 3 Rh; C to 1 Rh (×4)", 0.07], ["Rh to 3 Rh; C to 1 Rh (×4)", 0.08], ["Rh to 3 Rh; C to 1 Rh (×4)", 0.14], ["Rh to 3 Rh; C to 1 Rh; C to 2 Rh", 0.23]], "structure_Å": "Rh1 0.00 0.00 2.05; C2 -2.35 -1.47 2.17; H3 -2.93 -2.24 2.72; H4 -2.60 -0.45 2.48; C5 -0.96 -1.80 1.90; C6 -0.54 -3.19 2.08; H7 -1.25 -3.83 2.65; C8 0.88 -3.59 2.13; H9 1.06 -4.54 2.63; H10 1.57 -2.80 2.45; Rh(s) 0.06 -1.49 -0.01; Rh(s) -1.31 0.85 0.03; Rh(s) 1.43 0.80 0.05; Rh(s) -2.69 -1.51 0.09; Rh(s) -1.27 -3.86 0.12; Rh(s) 1.42 -3.87 0.10"}, "run_times": ["a search for a fragment's poses with the learned potential PET-MAD (74 atoms): 587 s on 16 vCPUs (AMD EPYC).", "relaxations with a learned potential, and not DFT (74 atoms): 27 s on one shared H100.", "rev-vdW-DF2 relaxation of a slab, 6 runs (64 to 74 atoms): 27 to 241 s each on 16 vCPUs (AMD EPYC, Intel Xeon).", "rev-vdW-DF2 single point on a slab, with a search for lower electronic states, 4 runs (64 to 74 atoms): 18 to 1,222 s each on 16 vCPUs (AMD EPYC, Intel Xeon).", "r²SCAN+rVV10 single point on a slab, with a search for lower electronic states, 2 runs (64 to 74 atoms): 101 to 466 s each on 16 vCPUs (AMD EPYC, Intel Xeon).", "optB88-vdW single point on a slab, with a search for lower electronic states, 2 runs (64 to 74 atoms): 40 to 190 s each on 16 vCPUs (AMD EPYC, Intel Xeon).", "RPBE single point on a slab, with a search for lower electronic states, 2 runs (64 to 74 atoms): 29 to 143 s each on 16 vCPUs (AMD EPYC, Intel Xeon).", "rev-vdW-DF2 force constants of an adsorbate by finite differences in the DFT code, 2 runs (74 atoms): 568 to 1,540 s each on 16 vCPUs (AMD EPYC, Intel Xeon)."]}